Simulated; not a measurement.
{"formula": "Mg2CdSe3", "space_group": "Cc", "property": "point defect", "of": {"defect": "Al on Mg's site", "site": ["Mg", "4a", 0, 0.0828, 0]}, "method": {"name": "r²SCAN+rVV10 supercell at one k-point, searched from several starting structures in PBEsol, corrected for its size, and set against HSE06's band edges", "program": "VASP 6.6.1, with our DFT code for the band edges and the permittivity, and pydefect 0.10.1 for the correction"}, "notes": ["Charges from +1 to −1 were calculated, in a supercell of 48 atoms whose images lie 11.2 Å apart. There, at one mean-value k-point, away from Γ, VASP relaxed eleven defect structures with PBEsol, and then, with r²SCAN+rVV10, the best at each charge that the defect held. A relaxation stops, often at its first step in the second functional, once it is predicted to gain under 4 meV more in the first or 8 meV in the second, and that gain is counted. One that runs out of steps may have up to 50 meV left. The size correction (after Kumagai and Oba) uses a static permittivity of 7.5. Of two sites it is on the one that is lowest at a charge of +1, by 0.01 eV in PBEsol. Its other charges were started only there, and on another site its levels may differ.", "The remaining notes are on the crystal's structure and ground state.", "The gap in r²SCAN+rVV10 is typically 20 to 30% too narrow, by our tests."], "caution": "Some of these results are doubtful; see the notes after them.", "structure": {"cell": {"a": 7.327, "b": 12.691, "c": 7.33, "beta": 109.48}, "sites": [["Mg", "4a", 0, 0.0828, 0], ["Mg", "4a", 0.0017, 0.2488, 0.5], ["Cd", "4a", 0.0019, 0.415, 0.001], ["Se", "4a", 0.3707, 0.0874, 0.1184], ["Se", "4a", 0.373, 0.2552, 0.6287], ["Se", "4a", 0.385, 0.4168, 0.129]], "relaxed_in": "r²SCAN+rVV10", "starting_structure": "a calculated one from the Alexandria database"}, "values": {"host_band_gap_eV": 2.88, "stable_charges": [1, 0], "transition_levels": [{"charges": "+1/0", "above_valence_band_eV": 2.84, "below_conduction_band_eV": 0.05, "kind": "shallow donor"}], "formation_energy_with_fermi_level_at_valence_band_top_eV": {"+1": -1.87, "0": 0.97}, "formation_energy_with_fermi_level_in_mid_gap_eV": -0.43, "growth_for_these_energies": {"favours_the_defect": "most", "chemical_potentials_from_elements_at_0_K_eV": {"Al": -0.44, "Mg": -1.49}, "in_equilibrium_with": ["the phases into which the crystal would decompose, in its place", "elemental Cd", "solid CdSe from the Materials Project", "solid MgSe from the Materials Project", "solid CdAl₂Se₄ from the Materials Project"]}}, "ground_state": {"method": "r²SCAN+rVV10", "program": "our DFT code", "energy_above_hull_meV_per_atom": 17, "magnetic_order": "none"}, "notes_on_the_results": {"notes": ["Aligned by the mean electrostatic potential, HSE06's valence-band top lies 0.31 eV below r²SCAN+rVV10's, and its conduction-band bottom 0.13 eV above r²SCAN+rVV10's, whose gap is 2.44 eV with the supercell's settings. Unless it is said below, a deep level stays put while those edges move, so its depth changes by that edge's shift.", "The level (+1/0) is shallow: no deeper state of its electron was found by a search that began in PBEsol, and a hydrogen-like model with a calculated band mass of 0.2 free-electron masses binds it by roughly 0.048 eV.", "At a charge of +1, it has 4 Se at 2.42 Å, where Mg had 4 Se at 2.56 Å.", "These energies put the crystal 17 meV per atom above its competing phases of other formulas, which is within the functional's error, so it is taken as level with them, which narrows the chemical potentials' range or fixes them.", "At a charge of −1 the extra electrons spread widely from each of the search's usual starting structures that settled in PBEsol, whose conduction band lies too low. So three distorted starting structures were relaxed again at a k-point where that band lies 0.62 eV higher. The lowest structure that kept those electrons localised was relaxed in r²SCAN+rVV10 at the usual k-point, and kept them there too.", "With the Fermi level at the valence-band top, the formation energy is 4.71 eV at a charge of −1. By these runs that charge is never stable, and in a larger cell the defect may not keep it.", "With the Fermi level less than 1.87 eV above the valence-band top its energy is below zero, so it would form until it had pushed the Fermi level back.", "Only the nearest neighbours are listed, so longer bonds may be left out. HSE06 often makes so wide a gap too narrow, by a few tenths of an eV or, in the widest, by over 2 eV, so levels may lie further from one edge or both than is given, and one just inside the true gap may be missed. The edges' error also passes into the formation energies of charged states, and of those with a shallow or localised carrier."], "on_the_method": {"known_error": "Twenty donors' levels were 0.15 eV from measured ones on average, but the seven deeper than 0.1 eV were 0.4 off and the worst 1.4; formation energies were 0.5 eV off for Schottky and Frenkel pairs, nearly all in halides, and a like calculation of neutral oxygen vacancies was 0.8 eV off."}}, "run_times": {"this_property": ["Our DFT code, r²SCAN single point, 2 runs (12 atoms): 19 s (36 k-points) and 56 s (5×5×5 k-mesh) on 4 vCPUs (Intel Xeon).", "Our DFT code, r²SCAN single point with band energies, 2 runs (12 atoms, 36 k-points): 28 s (bands at 13 k-points) and 73 s (bands at 78 k-points) on 4 vCPUs (Intel Xeon).", "Our DFT code, HSE06 single point with band energies (12 atoms, 36 k-points, bands at 1 k-point): 2.1 min on 16 vCPUs (AMD EPYC).", "Our DFT code, r²SCAN single point with band energies (12 atoms, 4×4×4 k-mesh, bands at 4 k-points): 20 s on 4 vCPUs (AMD EPYC).", "Our DFT code, r²SCAN DFPT Γ-point phonons, permittivity and Born charges with their ground state (12 atoms, 60 k-points, further k-points of its own for the field's response): 1.8 min on 16 vCPUs (AMD EPYC).", "pydefect, finite-size charge corrections, 11 runs: 2 to 3 s each on 4 vCPUs (AMD EPYC), summing to 23 s.", "Its runs, timed or not, include those on the perfect crystal, and any on an element, but not those behind its hull of competing phases."]}}